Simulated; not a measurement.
{"formula": "Ag2Nb(S2)(P2S6)", "space_group": "Pnma", "property": "formation and cohesive energy", "units": {"formation energy": "eV per atom", "cohesive energy": "eV per atom"}, "notes": ["These energies are for 0 K, without zero-point motion, and without spin–orbit coupling unless their method names it.", "The starting structure is a measured one from the Crystallography Open Database, with 104 atoms in the primitive cell.", "A method without structure_from relaxed the crystal itself. Its time sums all of its runs on this crystal, with any search of magnetic orders. A method with structure_from starts from that ground state, whose runs its time leaves out, and so does one with relaxed_again_from, which then relaxes the crystal by its own method. Runs on elements and free atoms, which many crystals share, are mostly left out too. Machines differ, so like runs' times can differ severalfold. K-points are counted before symmetry."], "calculated": {"the local density approximation": [{"method": "LDA", "program": "our DFT code", "notes": ["Its PAW files were made for PBE, and in tests two programs' LDA formation energies typically differed by 0.01 eV per atom, and by 0.02 in oxides."], "caution": "Some of these results are doubtful; see the notes after them.", "values": {"formation energy": -0.426}, "vCPU_hours": 3.5, "longest_run": "Our DFT code, LDA relaxation (104 atoms, 6 k-points, 7 steps): 2.5 min on 16 vCPUs (Intel Xeon)", "notes_on_the_results": {"notes": ["Its relaxation moved far from the starting structure, so its bonding may differ from the real crystal's."]}}], "GGAs": [{"method": "BLYP", "program": "our DFT code", "values": {"formation energy": -0.371}, "vCPU_hours": 2.8, "longest_run": "Our DFT code, BLYP relaxation (104 atoms, 6 k-points, 13 steps): 2.5 min on 16 vCPUs (AMD EPYC)"}, {"method": "PBE", "program": "VASP 6.6.1", "values": {"formation energy": -0.39}}, {"method": "PBE", "program": "our DFT code", "values": {"formation energy": -0.392}, "vCPU_hours": 3.5, "longest_run": "Our DFT code, PBE relaxation (104 atoms, 6 k-points, 11 steps): 4.4 min on 16 vCPUs (Intel Xeon)"}, {"method": "PBEsol", "program": "our DFT code", "values": {"formation energy": -0.415}, "vCPU_hours": 2.8, "longest_run": "Our DFT code, PBEsol single point with band energies (104 atoms, 6 k-points, bands at 20 k-points): 1.9 min on 16 vCPUs (Intel Xeon)"}, {"method": "PBEsol", "program": "VASP 6.6.1", "values": {"formation energy": -0.413}}, {"method": "revPBE", "program": "our DFT code", "values": {"formation energy": -0.343}, "vCPU_hours": 3.4, "longest_run": "Our DFT code, revPBE relaxation (104 atoms, 6 k-points, 15 steps): 2.8 min on 16 vCPUs (AMD EPYC)"}, {"method": "RPBE", "program": "our DFT code", "caution": "Some of these results are doubtful; see the notes after them.", "values": {"formation energy": -0.352}, "vCPU_hours": 4.9, "longest_run": "Our DFT code, RPBE relaxation (104 atoms, 6 k-points, 14 steps): 2.8 min on 16 vCPUs (AMD EPYC)", "notes_on_the_results": {"notes": ["Its relaxation moved far from the starting structure, so its bonding may differ from the real crystal's."]}}], "GGAs with dispersion forces": [{"method": "BEEF-vdW", "program": "VASP 6.6.1", "values": {"formation energy": -0.398}}, {"method": "optB86b-vdW", "program": "VASP 6.6.1", "values": {"formation energy": -0.413}}, {"method": "optB88-vdW", "program": "VASP 6.6.1", "values": {"formation energy": -0.422}}, {"method": "PBE+D3", "program": "our DFT code", "values": {"formation energy": -0.402}, "vCPU_hours": 2.4, "longest_run": "Our DFT code, PBE+D3 single point (104 atoms, 6 k-points, spin-polarised): 1.7 min on 16 vCPUs (Intel Xeon)"}, {"method": "rev-vdW-DF2", "program": "VASP 6.6.1", "values": {"formation energy": -0.415}}, {"method": "revPBE+D3", "program": "our DFT code", "values": {"formation energy": -0.396}, "vCPU_hours": 1.9, "longest_run": "Our DFT code, revPBE+D3 single point (104 atoms, 6 k-points, spin-polarised): 80 s on 16 vCPUs (Intel Xeon)"}, {"method": "rVV10", "program": "VASP 6.6.1", "values": {"formation energy": -0.401}}, {"method": "vdW-DF-cx", "program": "VASP 6.6.1", "values": {"formation energy": -0.411}}, {"method": "vdW-DF2", "program": "VASP 6.6.1", "values": {"formation energy": -0.417}}, {"method": "vdW-DF3-opt2", "program": "VASP 6.6.1", "values": {"formation energy": -0.418}}], "meta-GGAs": [{"method": "LAK", "program": "VASP 6.6.1", "values": {"formation energy": -0.538}}, {"method": "MS2", "program": "VASP 6.6.1", "values": {"formation energy": -0.412}}, {"method": "revTPSS", "program": "VASP 6.6.1", "notes": ["In our tests this functional took one or more elements, which it isn't run on, to energies that seem too low by over 0.1 eV per atom. A compound could do the same."], "caution": "Some of these results are doubtful; see the notes after them.", "values": {"formation energy": -0.373}, "notes_on_the_results": {"notes": ["Its relaxation moved far from the starting structure, so its bonding may differ from the real crystal's."]}}, {"method": "r²SCAN", "program": "our DFT code", "values": {"formation energy": -0.487, "cohesive energy": 3.76}, "vCPU_hours": 2.7, "longest_run": "Our DFT code, r²SCAN relaxation (104 atoms, 6 k-points, 13 steps): 2.6 min on 16 vCPUs (AMD EPYC)"}, {"method": "r²SCAN", "program": "VASP 6.6.1", "values": {"formation energy": -0.488, "cohesive energy": 3.75}}, {"method": "r²SCAN+D3", "program": "our DFT code", "values": {"formation energy": -0.486}, "vCPU_hours": 5.0, "longest_run": "Our DFT code, r²SCAN+D3 single point with band energies (104 atoms, 6 k-points, bands at 20 k-points): 4.7 min on 16 vCPUs (Intel Xeon)"}, {"method": "r²SCAN+D4", "program": "our DFT code", "values": {"formation energy": -0.495}, "vCPU_hours": 3.2, "longest_run": "Our DFT code, r²SCAN+D4 single point with band energies (104 atoms, 6 k-points, bands at 25 k-points): 3.7 min on 16 vCPUs (Intel Xeon)"}, {"method": "r²SCAN+rVV10", "program": "our DFT code", "values": {"formation energy": -0.486, "cohesive energy": 3.93}, "vCPU_hours": 4.1, "longest_run": "Our DFT code, r²SCAN+rVV10 relaxation (104 atoms, 6 k-points, 10 steps): 2.8 min on 16 vCPUs (AMD EPYC)"}, {"method": "r²SCAN-L", "program": "VASP 6.6.1", "notes": ["In our tests this functional took one or more elements, which it isn't run on, to energies that seem too low by over 0.1 eV per atom. A compound could do the same."], "values": {"formation energy": -0.462}}, {"method": "SCAN", "program": "VASP 6.6.1", "values": {"formation energy": -0.483}}], "hybrid functionals": [{"method": "B3LYP", "program": "our DFT code", "values": {"formation energy": -0.466}, "vCPU_hours": 7.5, "longest_run": "Our DFT code, B3LYP relaxation (104 atoms, 2 k-points, 7 steps): 4.9 min on 32 vCPUs (AMD EPYC)"}, {"method": "HSE06", "program": "our DFT code", "values": {"formation energy": -0.484}, "vCPU_hours": 14, "longest_run": "Our DFT code, HSE06 relaxation (104 atoms, 2 k-points, 9 steps): 10 min on 32 vCPUs (Intel Xeon)"}, {"method": "HSE06+D3", "program": "our DFT code", "values": {"formation energy": -0.473}, "vCPU_hours": 7.7, "longest_run": "Our DFT code, HSE06+D3 relaxation (104 atoms, 2 k-points, 10 steps): 4.2 min on 32 vCPUs (Intel Xeon)"}, {"method": "HSEsol", "program": "our DFT code", "values": {"formation energy": -0.5}, "vCPU_hours": 141, "longest_run": "Our DFT code, HSEsol single point with band energies (104 atoms, 4 k-points, bands at 3 k-points): 2.9 h on 32 vCPUs (Intel Xeon)"}, {"method": "PBE0", "program": "our DFT code", "values": {"formation energy": -0.493}, "vCPU_hours": 9.9, "longest_run": "Our DFT code, PBE0 relaxation (104 atoms, 2 k-points, 8 steps): 8.8 min on 32 vCPUs (AMD EPYC)"}, {"method": "r²SCAN0", "program": "our DFT code", "values": {"formation energy": -0.556}, "vCPU_hours": 12, "longest_run": "Our DFT code, r²SCAN0 single point with band energies (104 atoms, 4 k-points, bands at 2 k-points): 11 min on 32 vCPUs (Intel Xeon)"}, {"method": "r²SCANh", "program": "our DFT code", "values": {"formation energy": -0.515}, "vCPU_hours": 8.4, "longest_run": "Our DFT code, r²SCANh single point with band energies (104 atoms, 4 k-points, bands at 1 k-point): 6.5 min on 32 vCPUs (Intel Xeon)"}]}, "without_a_value": [{"methods": ["HSE06 in VASP"], "why": "It gave no result. The cell is over our size limit for HSE06 in VASP, which counts its volume, electrons and k-points."}, {"methods": ["AM05 in VASP"], "why": "It ran, and gave no value of this that we count. Its report says: Elemental S couldn't be calculated in AM05, so there is no formation energy."}, {"methods": ["r²SCAN in ABINIT", "OFR2 in VASP"], "why": "It gave no result. The electrons did not reach self-consistency."}], "notes_on_the_results": {"notes_on_several_methods": [{"methods": "all", "note": "Its formation energy is from fcc Ag (space group Fm-3m), bcc Nb (space group Im-3m), black P (space group Cmce; measured enthalpies usually start from red P or else from white P, which lies higher) and orthorhombic S₈ (space group Fddd)."}]}}